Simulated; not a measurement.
{"series": "The resistivity of foreign atoms between the sites of YAl", "what_changes": "the foreign element", "about": "These values are gathered from the members' own records, and the series may have further members that aren't given here. A pair of members is compared in the methods that have both. The methods disagree on it if two put it in opposite orders, each by more than any stated margin, and it's otherwise too close to tell if one is within that margin. Signs are counted likewise. A percentage is null where the mean size is within the margin. Agreement between methods doesn't show that they're right.", "quantities": [{"quantity": "the added resistivity in the dilute limit, in µΩ·cm per at.%, as a mean over directions", "methods_and_checks": ["The cold residual resistivity of a lone relaxed defect, by plane-wave PAW DFT, with no spin–orbit coupling. This method passed its lab check on elemental metals. The main method differed from the measured residual resistivities of 67 solutes and vacancies, in 12 elemental metals, by 30% on average, where our limit for passing is 35%. The 6 vacancies were off by a factor of 1.6 on average (5 too high), and the 12 solutes in cobalt by a factor of 1.6 on average (11 too low). The worst was a magnetic solute, too low by a factor of 4.9 in r²SCAN, but within a quarter in three other functionals. The main method differed from 6 less certain values, among them Ru's only two, by a factor of 2.3 on average. We found no measurement for Rh, Ir or a compound."], "members": [{"member": "C"}, {"member": "N"}, {"member": "O"}, {"member": "Cl"}]}]}